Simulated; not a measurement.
{"formula": "C5H4INO", "space_group": "Pna2_1", "property": "refractive index and optical absorption", "method": {"name": "r²SCAN+rVV10 by independent particles, moved to HSE06's gap, without excitons, local fields, phonons or spin–orbit coupling", "program": "dft", "known_error": "In our tests on three crystals of molecules or rare-gas atoms the refractive index was 6 to 9% too high, partly because their relaxed cells are denser than the measured ones."}, "notes": ["Local fields, which are strong in a molecule or a molecular ion, would lower the index most along its bonds, and can halve the birefringence, though they hardly changed a carbonate's. If p, d or f levels of I form a band edge, spin–orbit coupling mixes them, which can brighten a weak or forbidden transition, though not one that parity forbids.", "The onsets rest on HSE06's gap, which is too narrow in such crystals, and leave out excitons, which lower a real edge and so take back much of that error, or reverse it. In our two tests, that gap lay 0.3 and 0.4 eV above the measured edge of absorption.", "Coordinates of k are in the reciprocal axes of the conventional cell.", "The remaining notes are on the crystal's structure and ground state.", "In a crystal of molecules, the gap in r²SCAN+rVV10 was typically 35 to 45% narrower than by G₀W₀ in our tests."], "values": {"refractive_index_at_long_wavelengths": 1.87, "electronic_permittivity": 3.49, "refractive_index_at_589_nm": 1.93, "refractive_index_at_589_nm_by_polarisation": {"along a": 1.94, "along b": 2.06, "along c": 1.78}, "birefringence_at_long_wavelengths": 0.238, "birefringence_at_589_nm": 0.277, "abbe_number": 18, "onset_of_direct_absorption_at_1_per_μm_eV": 4.32, "onset_above_band_gap_eV": 0.03, "onset_of_direct_absorption_at_10_per_μm_eV": 4.33, "direct_absorption_at_589_nm_per_μm": 0, "efficiency_of_an_ideal_solar_cell_0.5_μm_thick_by_direct_absorption_percent": 0.0}, "structure": {"cell": {"a": 11.414, "b": 12.785, "c": 4.217}, "sites": [["C", "4a", 0.0586, 0.1102, 0], ["C", "4a", 0.1097, 0.2589, 0.2716], ["C", "4a", 0.1747, 0.09, 0.9254], ["C", "4a", 0.2298, 0.2462, 0.2097], ["C", "4a", 0.2393, 0.6584, 0.5304], ["H", "4a", -0.0126, 0.0602, 0.9218], ["H", "4a", 0.1102, 0.8012, 0.7585], ["H", "4a", 0.1479, 0.6453, 0.4731], ["H", "4a", 0.1981, 0.0212, 0.789], ["O", "4a", 0.195, 0.8161, 0.8213], ["N", "4a", 0.0279, 0.1941, 0.1717], ["I", "4a", 0.0561, 0.3923, 0.5265]], "relaxed_in": "r²SCAN+rVV10", "starting_structure": "a measured one from the Crystallography Open Database"}, "ground_state": {"method": "r²SCAN+rVV10", "program": "dft", "energy_above_hull_meV_per_atom": 312, "magnetic_order": "none"}, "notes_on_the_results": {"notes": ["Every transition is moved up by 0.79 eV, which makes the least direct gap 4.32 eV, as in HSE06. The band gap in HSE06 is 4.29 eV, and without phonons nothing is absorbed between the two.", "The transition across r²SCAN+rVV10's least direct gap, at a point near k = (0.38, 0.47, 0.43), is weak: its Kane energy 2|p|²/m is 0.99 eV, as a mean over polarisations (0.31 along a, 2.4 along b and 0.20 along c). Several states lie at each end, and the Kane energy is summed over those at one end. The first transition at that point whose mean Kane energy is 1 eV or more lies 0.17 eV higher. But absorption is strong just above that gap, so the transition across the least direct gap doesn't describe the edge.", "Up to 11 eV, the mean ε₂, smoothed by 0.1 eV, has 6 peaks, of which the lowest in energy and the most prominent are 4.9 at 4.5 eV, 4.7 at 5.6 eV, 4.1 at 6.6 eV and 3.3 at 8.3 eV."]}, "run_times": {"this_property": ["HSE06 single point with band energies (48 atoms, 12 k-points, bands at 6 k-points): 34 s on 32 vCPUs (Intel Xeon).", "r²SCAN+rVV10 single point with independent-particle optics (48 atoms, 32 k-points, 239 bands, k·p interpolation between the k-points): 82 s on 16 vCPUs (Intel Xeon).", "r²SCAN+rVV10 single point with independent-particle optics (48 atoms, 32 k-points, 1 k-point for the optics, 80 empty bands): 38 s on 16 vCPUs (Intel Xeon).", "Together these used 50 vCPU-minutes."]}}